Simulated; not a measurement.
{"formula": "MnFe4Al3", "space_group": "P4/mmm", "property": "optical response and colour of a metal", "method": {"name": "r²SCAN", "program": "dft", "known_error": "In our tests on 21 metals, its reflectance near 633 nm missed the measured one by 4 percentage points in the median, but by 19 to 28 in copper, TiN and AuAl₂, and in an earlier test by 38 in VN."}, "notes": ["The spectrum is that of independent particles, without local fields or spin–orbit coupling. The free electrons' damping isn't calculated, but taken as 0.1 eV. The transitions between bands are smeared by 0.1 eV, and their lifetimes, which would smooth peaks and dips, are left out.", "A reflectance is a flat surface's at normal incidence, and the colour is that of its mirror reflection in daylight. They and ε are means over polarisations. The film is free-standing and has that mean ε, and the sunlight is AM1.5G. The sphere is far smaller than the wavelength, and a value for a range is a mean over photon energy.", "These are the figures of the magnetic order that is given, and can change much with that order. The plasma energy and colour can be far off if the moments are false. Its magnetic order, with its orbitals, has less symmetry than the structure, and so adds to any difference between polarisations. Domains, or warmth, would average that part out.", "The lowest plasmon is taken as the first energy at which ε₁ rises through zero with an ε₂ under 2, or under 5 if that zero is sharp. The strongest peak of energy loss can lie far higher. Over 8 eV ε₁ often grazes zero, so the plasmon can be many eV wide, and another zero could have counted. Its energy hasn't been tested against measurement.", "The remaining notes are on the crystal's structure and ground state.", "r²SCAN puts the magnetic metals Cr, Fe and Co too low in energy beside many of their compounds, so one that has been made can seem unstable, most of all where that element is among its competing phases.", "r²SCAN can give a metal moments that are too large, or that the real one lacks, and can choose the wrong order."], "caution": "The crystal's structure or ground state is in some doubt; see the notes after the results.", "structure": {"cell": {"a": 2.636, "c": 14.756}, "sites": [["Mn", "1a", 0, 0, 0], ["Fe", "2h", 0.5, 0.5, 0.1272], ["Fe", "2h", 0.5, 0.5, 0.3749], ["Al", "1b", 0, 0, 0.5], ["Al", "2g", 0, 0, 0.2503]], "relaxed_in": "r²SCAN", "starting_structure": "a calculated one from the Alexandria database"}, "values": {"unscreened_plasma_energy_of_free_electrons_eV": 2.52, "least_unscreened_plasma_energy_over_polarisations_eV": 2.44, "polarisation_of_plasmon_and_onset": "none, as they are those of the mean ε", "lowest_plasmon_eV": 18.04, "interband_onset_eV": null, "reflectance_percent": {"450 nm": 51, "550 nm": 55, "633 nm": 56, "650 nm": 56}, "permittivity_at_633_nm": {"ε1": 1.6, "ε2": 24}, "interband_ε2": {"0.5 eV": 68, "0.75 eV": 55, "1 eV": 41, "1.25 eV": 33, "1.5 eV": 26, "2 eV": 23, "3 eV": 16, "5 eV": 12}, "colour_CIELAB": {"L*": 79, "a*": 0, "b*": 3, "C*": 3}, "sunlight_absorbed_by_an_opaque_piece_percent": 43, "daylight_through_a_10_nm_film_percent": 21, "width_of_hyperbolic_range_eV": 0.0, "absorption_of_a_small_sphere_in_water_um2_per_um3": {"400 to 700 nm": 14, "700 to 1350 nm": 4.6}, "mean_interband_ε2_from_800_to_2500_nm": 43}, "ground_state": {"method": "r²SCAN", "program": "dft", "energy_above_hull_meV_per_atom": 107, "magnetic_order": "ferrimagnetic", "kind_of_order_is_decided_in_this_method": false}, "notes_on_the_results": {"notes": ["The free electrons' plasma energy is 2.52 eV (2.6 across c and 2.4 along c). The mean ε₁ first rises through zero at 0.26 eV, but with an ε₂ of 106 that is too damped to count as a plasmon. The lowest zero that is sharp, or has little loss, is the plasmon at 18.04 eV.", "Up to 8 eV, the mean ε₂ of the transitions between bands has a local peak of 12 at 5.0 eV. It is already over 1 at 0.3 eV, the lowest energy that is looked at, so no onset is given. A clear window, in which it stays under 1 just above the plasmon, is looked for only where the plasmon lies under 5 eV.", "The absorption of a small sphere of it in water has no strong, clear peak between 0.5 and 5 eV, but rises to 41 μm² per μm³ by 5 eV. The sphere's plasmon needs ε₁ near −3.5 and a small ε₂.", "From 0.90 eV to 1.61 eV, ε₁ is negative for one polarisation and positive for another, and that is the widest of several such stretches. But to count as hyperbolic it has to be larger in size than ε₂ in both, and no such range is 0.05 eV wide. Within that stretch it comes nearest at 1.21 eV, where ε is 5.2 + 31i across c and −7.0 + 41i along c.", "The remaining notes are on the crystal's structure and ground state.", "The crystal's relaxation moved far from the starting structure.", "The magnetic order is undecided, since most of the net moment is that of Mn spins, alone or in chains or layers, on which the other spins' couplings largely cancel, and no order was obtained that differs only in that these alternate.", "In its magnetic order, a distortion shifts atoms by up to 0.02 Å, which is averaged out in the structure that is given."]}, "run_times": {"this_property": ["r²SCAN single point with independent-particle optics (8 atoms, 900 k-points, 58 empty bands, spin-polarised): 44 min on 4 vCPUs (AMD EPYC)."]}}